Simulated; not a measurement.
{"formula": "YbS", "space_group": "Fm-3m", "property": "relaxed structure and ground state", "method": {"name": "r²SCAN0", "program": "our DFT code", "in_general": "The crystal is relaxed with density functional theory in our DFT code, a plane-wave PAW code, using r²SCAN0, a hybrid of r²SCAN with a quarter of exact exchange, with spin. DFT starts from a learned potential's guess (PET-MAD or PET-OMat) where that lies near the starting structure, and from the starting structure too where the guess goes far. A few collinear magnetic orders are tried wherever a moment survives, and the relaxation keeps the starting symmetry unless such an order lowers it. All this is at 0 K, for perfectly ordered crystals, without zero-point energy, spin–orbit coupling, a Hubbard U or long-range dispersion forces. Here r²SCAN relaxes each crystal first and searches its magnetic orders. r²SCAN0 then relaxes it again on a coarser k-mesh, and its energy is corrected to the usual mesh by the change that r²SCAN shows between the two. In HSE06, where we tested it, that leaves an error of about 2 meV per atom in an insulator, and up to 20 in a metal. Where both functionals give a crystal no moments and a gap of over 0.15 eV, and r²SCAN shows that the coarser mesh displaces its structure, that is corrected in the same way.", "caveats": ["With divalent ytterbium a hybrid's gap can depend on the code. In HSE06, on the same structures of YbS, YbSe and YbTe, VASP's gap was narrower than that of our DFT code by 12 to 17%, which is about 0.1 eV. In those DFT code is probably nearer to HSE06's own result, since its all-electron and PAW gaps differed by 1% in YbSe, though no independent code has confirmed that. YbB₆ went the other way, with a small gap in VASP and none in our DFT code."]}, "notes": ["Yb's 4f electrons are in the valence. Functionals often place such levels poorly, and we haven't tested r²SCAN0 on them."], "values": {"volume_Å3_per_atom": 23.05, "density_g_per_cm3": 7.39, "formation_energy_eV_per_atom": -2.53, "band_gap_eV": 1.8, "least_direct_gap_eV": 2.0, "magnetic_order": "none"}, "structure": {"cell": {"a": 5.692}, "sites": [["Yb", "4a", 0, 0, 0], ["S", "4b", 0.5, 0.5, 0.5]], "relaxed_in": "r²SCAN0", "starting_structure": "a measured one from the Crystallography Open Database", "before_relaxation": {"space_group": "Fm-3m", "cell": {"a": 5.677}, "sites": [["Yb", "4a", 0, 0, 0], ["S", "4b", 0.5, 0.5, 0.5]]}}, "measured": ["Measured at an unlisted temperature: a = 5.677 Å (Valence Instab. Relat. Narrow-Band Phenom., Proc. Int. Conf., page 61, 1977; COD 1538573). The relaxed volume is 0.8% larger."], "notes_on_the_results": {"notes": ["Relaxed YbS: space group Fm-3m, 2 atoms in the primitive cell, 23.05 Å³ per atom, 7.39 g/cm³", "Neighbours: Yb has 6 S at 2.85 Å [YbS₆ octahedron]. S has 6 Yb at 2.85 Å.", "Formation energy: −2.530 eV per atom, from fcc Yb (space group Fm-3m) and orthorhombic S₈ (space group Fddd).", "Magnetism: no moments. No lower state with moments came from a search in r²SCAN.", "r²SCAN0 began from r²SCAN's result, and ran on a coarser k-mesh. r²SCAN makes this crystal a metal, unlike r²SCAN0, so it can't correct the energy for that mesh, which may leave it off by up to about 20 meV per atom.", "r²SCAN had relaxed the crystal to 21.46 Å³ per atom.", "Band gap (r²SCAN0): 1.80 eV, indirect, from Γ to X. The least direct gap is 2.00 eV, at X. On this structure r²SCAN has no gap."]}, "run_times": {"this_calculation": ["Our DFT code, r²SCAN single point, 6 runs (2 atoms): from 2 s (11×11×11 k-mesh, light settings) to 8 s (11×11×11 k-mesh, spin-polarised, light settings) on 4 vCPUs (Intel Xeon), summing to 28 s.", "Our DFT code, r²SCAN relaxation, 2 runs (2 atoms): 20 s (17×17×17 k-mesh, 2 steps) and 39 s (12×12×12 k-mesh, 7 steps) on 4 vCPUs (Intel Xeon).", "Our DFT code, r²SCAN0 relaxation (2 atoms, 1,024 k-points, 5 steps): 1.8 min on 16 vCPUs (Intel Xeon).", "Our DFT code, r²SCAN single point with band energies (2 atoms, 1,024 k-points, bands at 145 k-points): 3 s on 4 vCPUs (Intel Xeon).", "Our DFT code, r²SCAN0 single point (2 atoms, 7×7×7 k-mesh): 28 s on 16 vCPUs (Intel Xeon).", "Our DFT code, r²SCAN0 single point with band energies (2 atoms, 7×7×7 k-mesh, bands at 2 k-points): 34 s on 16 vCPUs (AMD EPYC).", "Together these used 52 vCPU-minutes."]}}